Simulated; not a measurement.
{"formula": "BaMgIrGa2", "space_group": "P4/mmm", "property": "magnetic moments under pressure", "method": {"name": "r²SCAN, from cells of slightly less and more volume with the shape and atoms relaxed, at 0 K", "program": "dft", "known_error": "In our tests of r²SCAN on three strongly magnetic metals, the net moment's fall with pressure was within 12% of the measured one in two of them, but three times too small in YFe₂, and in 29 crystals whose d ln m/d ln V was 1 or more, another meta-GGA found no magnetic order in half, and typically differed by a factor of two in the rest."}, "notes": ["The values leave out spin–orbit coupling."], "caution": "The crystal's structure or ground state is in some doubt; see the notes after the results.", "values": {"log_moment_slope_with_log_volume": 3.63, "hydrostatic_bulk_modulus_GPa": 73.5}, "structure": {"cell": {"a": 4.85, "c": 5.033}, "sites": [["Ba", "1a", 0, 0, 0], ["Mg", "1c", 0.5, 0.5, 0], ["Ir", "1d", 0.5, 0.5, 0.5], ["Ga", "2e", 0, 0.5, 0.5]], "relaxed_in": "r²SCAN", "starting_structure": "a calculated one from the Open Quantum Materials Database"}, "ground_state": {"method": "r²SCAN", "program": "dft", "energy_above_hull_meV_per_atom": 1, "magnetic_order": "ferromagnetic"}, "notes_on_the_results": {"notes": ["With 2% less and more volume (steps of 0.02 in ln V), and the shape and atoms relaxed, in the same magnetic order, the pressure changes by +1.54 and −1.40 GPa, which is a bulk modulus of 73.5 GPa. Each 1% of volume changes a by 0.30% and c by 0.40%.", "The integral of the spin density's size, which is 0.11 μB per atom, changes by −6.78% when squeezed and by +7.76% when stretched, so d ln m/d ln V is 3.63. The net moment changes by −0.030 and +0.035 μB per formula unit.", "The remaining notes are on the crystal's structure and ground state.", "DFT often gives a metal weak moments that the real one lacks, so this one's may not be real."]}, "run_times": {"this_property": ["r²SCAN relaxation in a fixed cell, 5 runs (5 atoms, 686 k-points, spin-polarised, 1 step): 10 to 14 s each on 16 vCPUs, summing to 61 s."]}}